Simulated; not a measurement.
{"formula": "RuSbTe", "space_group": "P2_1/c", "property": "point defect", "of": {"defect": "Br on Te's site"}, "method": {"name": "HSE06 supercell at one k-point, with the atoms held where r²SCAN left them after a search in PBEsol, and corrected for its size", "program": "VASP 6.6.1, with our DFT code for the band gap and the permittivities, and pydefect 0.10.1 for the correction", "known_error": "Twenty donors' levels were 0.13 eV from measured ones on average, but the eight deeper than 0.1 eV were 0.3 off and the worst 1.2."}, "notes": ["Charges from +1 to −1 were calculated, in a supercell of 48 atoms whose images lie 9.8 Å apart. There, at one mean-value k-point, away from Γ, VASP relaxed eleven defect structures with PBEsol, and then, with r²SCAN, the best at each charge that the defect held. A relaxation stops, often at its first step in the second functional, once it is predicted to gain under 4 meV more in the first or 8 meV in the second, and that gain is counted. One that runs out of steps may have up to 50 meV left. The size correction (after Kumagai and Oba) uses a static permittivity of 30 to 31 by axis.", "Only the nearest neighbours are listed, so longer bonds may be left out."], "caution": "Some of these results are doubtful; see the notes after them.", "values": {"host_band_gap_eV": 1.07}, "structure": {"cell": {"a": 6.648, "b": 6.565, "c": 6.712, "beta": 113.97}, "sites": [["Ru", "4e", 0.2233, 0.0003, 0.2062], ["Sb", "4e", 0.3591, 0.1396, 0.618], ["Te", "4e", 0.1538, 0.635, 0.3201]], "relaxed_in": "r²SCAN", "starting_structure": "a calculated one from the Materials Project"}, "ground_state": {"method": "r²SCAN", "program": "our DFT code", "energy_above_hull_meV_per_atom": 18, "magnetic_order": "none"}, "notes_on_the_results": {"notes": ["VASP then ran HSE06 on two of the defect's structures and on the perfect cell, with the atoms held. Those are the states that were stable in r²SCAN or might become so, and the hybrid hasn't tested any other charge. The valence-band top is the perfect cell's highest level, moved by r²SCAN's step from its k-point to the true top, and the gap of 1.1 eV is HSE06's by our DFT code. These values leave out spin–orbit coupling, which hardly changes the ground state's gap.", "As the Fermi level rises through the gap, the defect's charge seems to go from +1 to −1. (+1/−1) isn't settled: at a charge of 0, not every starting structure settled in the search for a distortion that traps its electron. Whatever that state's energy, the charges +1 and −1 cross 0.64 eV above the valence-band top and 0.43 eV below the conduction-band bottom, so the donor level is at least that deep. The charge of −1 may not be stable at all, since the state at a charge of 0 may lie lower.", "Counting from the valence-band top, the study from r²SCAN's energies, in the same gap, has (+1/−1) unsettled at 0.74 eV. Not all of that study's levels are settled.", "At a charge of +1, it has 3 Ru at 2.52 to 2.61 Å and 1 Sb at 3.08 Å, where Te had 3 Ru at 2.60 Å and 1 Sb at 2.91 Å. At a charge of −1, it has 3 Ru at 2.66 to 2.74 Å and 1 Sb at 3.01 Å, where Te had 3 Ru at 2.60 Å and 1 Sb at 2.91 Å.", "Not every starting structure settled in the search for a distortion that traps an electron at a charge of +1, so a lower state at a charge of 0 may have been missed.", "The remaining notes are on the crystal's structure and ground state.", "The crystal lies 18 meV per atom above another structure of this formula, one from our own calculations in space group P2_1/c too but with its atoms arranged differently.", "Without spin–orbit coupling, a narrow gap in r²SCAN of a compound of Sb, Te, Hg or Tl can be too wide as well as too narrow."]}, "run_times": {"this_property": ["Our DFT code, r²SCAN single point (12 atoms, 32 k-points): 10 s on 4 vCPUs (AMD EPYC).", "Our DFT code, HSE06 single point with band energies (12 atoms, 64 k-points, bands at 4 k-points): 3.8 min on 16 vCPUs (AMD EPYC).", "Our DFT code, HSE06 single point (12 atoms, 64 k-points): 2.6 min on 16 vCPUs (AMD EPYC).", "Our DFT code, r²SCAN single point with band energies (12 atoms, 72 k-points, bands at 4 k-points): 14 s on 4 vCPUs (AMD EPYC).", "Our DFT code, r²SCAN DFPT Γ-point phonons, permittivity and Born charges with their ground state (12 atoms, 96 k-points, further k-points of its own for the field's response): 2.8 min on 16 vCPUs (AMD EPYC).", "pydefect, finite-size charge corrections, 12 runs: 2 to 3 s each on 4 vCPUs, summing to 26 s.", "Its runs, timed or not, include those on the perfect crystal, and the semilocal search for the defect's structures."]}}